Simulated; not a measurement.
{"formula": "RbBa(CO3)F", "space_group": "P-6m2", "property": "relaxed structure and formation energy", "method": {"name": "r²SCAN", "program": "dft", "known_error": "On oxides and halides in our tests, it missed measured formation enthalpies by 0.07 eV per atom and volumes by 1% on average. Its competing phases and elements may have used any of our builds. Put on one zero, their energies agreed within 0.13 meV per atom in nine of ten, but about one magnetic run in fifty ended in another state."}, "notes": ["A learned potential took the relaxation's first steps, and DFT finished it. No distortion of lower symmetry was looked for, except any that an order of spins or orbitals brings, so the crystal may be unstable against one.", "The hull is built from a list of measured and predicted phases of these elements, in the same method. Most of those were relaxed by a learned potential and then loosely by DFT, which in a few left the potential's cell as it was.", "Our list of phases has no other structure of this formula, so none was compared.", "The gap in r²SCAN is typically 20 to 30% too narrow, by our tests."], "structure": {"cell": {"a": 5.526, "c": 5.052}, "sites": [["Rb", "1a", 0, 0, 0], ["Ba", "1d", "1/3", "2/3", 0.5], ["C", "1f", "2/3", "1/3", 0.5], ["O", "3k", 0.8017, 0.1983, 0.5], ["F", "1c", "1/3", "2/3", 0]], "relaxed_in": "r²SCAN", "before_relaxation": {"source": "a calculated one from the Alexandria database", "space_group": "P-6m2", "cell": {"a": 5.608, "c": 5.131}, "sites": [["Rb", "1a", 0, 0, 0], ["Ba", "1d", "1/3", "2/3", 0.5], ["C", "1f", "2/3", "1/3", 0.5], ["O", "3k", 0.8011, 0.1989, 0.5], ["F", "1c", "1/3", "2/3", 0]]}}, "values": {"formation_energy_eV_per_atom": -2.558, "energy_above_hull_meV_per_atom": 22, "cohesive_energy_eV_per_atom": 5.39, "band_gap_eV": 4.57, "gap_is_direct": true, "least_direct_gap_eV": 4.57, "density_g_per_cm3": 3.75, "volume_Å3_per_atom": 19.09, "magnetic_order": "none", "dimensions_of_bonding": 3, "is_polar": false, "nearest_neighbours_Å": {"C–O": 1.29, "Ba–F": 2.53, "Rb–O": 3.16}, "neighbours": {"Rb": "6 O at 3.16 Å and 3 F at 3.19 Å", "Ba": "2 F at 2.53 Å (180° apart) and 6 O at 2.78 Å [BaF₂O₆ hexagonal bipyramid]", "C": "3 O at 1.29 Å", "O": "1 C at 1.29 Å, 2 Ba at 2.78 Å and 2 Rb at 3.16 Å", "F": "2 Ba at 2.53 Å (180° apart) and 3 Rb at 3.19 Å"}, "lowest_mixture_of_other_formulas": [{"formula": "Rb2CO3", "space_group": "P2_1/c", "share_of_atoms": 0.429, "formation_energy_eV_per_atom": -1.885, "structure_is_from": "the Materials Project"}, {"formula": "BaCO3", "space_group": "Pnma", "share_of_atoms": 0.357, "formation_energy_eV_per_atom": -2.45, "structure_is_from": "the Materials Project"}, {"formula": "BaF2", "space_group": "Fm-3m", "share_of_atoms": 0.214, "formation_energy_eV_per_atom": -4.183, "structure_is_from": "the Materials Project"}], "energy_above_that_mixture_meV_per_atom": 22}, "notes_on_the_results": {"notes": ["Through its 6 O and 2 F, Ba shares edges with 3 C, and corners with 8 Ba. Through its 3 O, C shares edges with 3 Ba. That count leaves out Rb.", "The formation energy is relative to bcc Rb, bcc Ba, graphite, O₂ molecules and F₂ molecules.", "No moments survive from a start with parallel spins.", "The band gap is direct, at Γ. The valence bands are as high at A, to within 0.01 eV."]}, "run_times": {"relaxation_and_ground_state": ["The learned potential PET-MAD, first guess at the structure, which DFT may not use (7 atoms): 9 s on 4 vCPUs (Intel Xeon).", "r²SCAN single point, 2 runs (7 atoms): 12 s (392 k-points) and 16 s (80 k-points, spin-polarised) on 4 vCPUs (Intel Xeon).", "r²SCAN relaxation (7 atoms, 80 k-points, 5 steps): 11 s on 4 vCPUs (Intel Xeon).", "r²SCAN single point with band energies, 2 runs (7 atoms, 80 k-points): 6 s (bands at 6 k-points) and 20 s (bands at 58 k-points) on 4 vCPUs (Intel Xeon).", "Together these used 4.9 vCPU-minutes."]}}